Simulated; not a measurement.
{"defect": "a vacancy of O", "passivant": "2 H", "place": "0.1 Å into the In₀.₅Ga₀.₅As from interface 1, the upper cation-terminated (001) face of In₀.₅Ga₀.₅As under Al₂O₃", "stack": "Al₂O₃ on cation-terminated In₀.₅Ga₀.₅As(001)", "series": ["the passivants of one O vacancy (at O106, a vacancy of O) in a stack of Al₂O₃ on cation-terminated In₀.₅Ga₀.₅As(001), by the passivant"], "model": "The clean cell has 262 atoms and is 11.8 × 11.7 Å in the plane. It repeats 19 Å of In₀.₅Ga₀.₅As and 13 Å of amorphous Al₂O₃, with no vacuum. The cell is a periodic stack of 19 Å of In₀.₅Ga₀.₅As(001), at its own r²SCAN lattice in the plane, and 13 Å of amorphous Al₂O₃, of about 3.2 g/cm³. The alloy is ordered, with In and Ga in alternate planes that are normal to the interface. The channel's two faces have 19 In–O, 14 Ga–O and 2 Ga–H bonds. The film has just enough oxygen to close every shell. The learned potentials NEP89 and PET-MAD melted the film and cooled it over about 140 ps, with restraints that kept the faces' chosen bonds, the layers and a small dipole, and kept it from crystallising. It was chosen from several such quenches for a clean gap and a weak field in the channel, in r²SCAN. r²SCAN made and undid 12 defects in it, to let it settle, and relaxed its atoms and its period. A real interface has many local structures, and this is only one model. The disorder of so small a cell leaves a built-in field of about 0.5 V/nm in the film, in HSE06, which shifts its levels with depth.", "method": "Plane-wave PAW DFT in our DFT code, with waves that fade out about a cutoff of 510 eV and end at 561, the one k-point (¼, ¼, ¼) and 0.01 eV of Gaussian smearing. The meta-GGA r²SCAN and the screened hybrid HSE06 each relaxed all the atoms, at a fixed lattice. The learned potential PET-MAD, which knows no charge, relaxed 52 starts of the bare defect and 104 with the passivant, and proposed their forms. Rough neutral single points, and then the relaxed states' orbitals, suggested which charges could be stable with the Fermi level between about -1.6 and 2.5 eV on HSE06's scale below. No charge past ±4 was tried, nor past ±2 in a cell that differs from the clean one only by an O atom or an added H. r²SCAN relaxed the likeliest forms, and any that were built by rule, with the charge +2, +1, 0, −1 or −2 when bare and +4, +3, +2, +1 or 0 with the passivant. In each charge that the bare defect or the passivated one held, it also relaxed any new form among the lowest two that another learned potential found from those forms and 32 or more distortions. For the bare and the passivated defect that search had two rounds, whose starts and forms are counted together, repeats included. The second had more and other distortions, and handed up to twice as many forms to r²SCAN. HSE06 relaxed the lowest of them, and further starts. Each charge's lowest state was then solved again with a free spin and a search for lower electronic states. A charge counts only if it stays at the defect, and its periodic images are removed by this study's own solution of Komsa and Pasquarello's model for layered dielectrics. The single points are only of the charges that HSE06 holds. So small a cell can't show a shallow level. A layer's band edges are calculated apart, in the same functional on a k-mesh, and lined up by the potential at its inner atoms. They are the bulk material's, and lack a thin layer's confinement, though a monolayer's are those of the lone sheet. A crystal's have r²SCAN's shift from spin–orbit coupling, which nothing else has, and a glass's lie in the tails of its bands. No energy has vibrations or temperature.", "known_errors": "Against 10 measured activation energies of H₂'s reaction with dangling bonds and of the H's loss, with zero-point terms, HSE06 was 0.35 eV off on average (16% of their size). That missed our marks, but beat predicting no change between like cases. The others' mean misses were: HISS 0.36 eV (17%), r²SCAN 0.39 eV (18%). At the Si and Ge of a channel, its barriers counted from H₂ in the gas were on average 0.33 eV too low (21%), and its energies to free an H atom 0.48 eV too high (18%). Some of the measured barriers count from H₂ dissolved in the oxide, which could move that first error by 0.1 eV (6%) either way. Those are all in Si, SiGe, SiC or SiO₂, and no other material's, passivant's or step's energy was checked. r²SCAN's anharmonic X–H stretches were on average 2.6% from 12 measured ones, some of them on free surfaces. That failed our check, as it did no better between like cases than predicting no change. Against 10 measured levels of dangling bonds at Si and SiC under SiO₂, HSE06 was 0.58 eV off on average (28% of the gap). That failed our check, as it did no better between like cases than predicting no change. On Si its +1/0 levels were on average 0.31 eV too low (28%), and its 0/−1 levels 0.13 eV too high (12%). On SiC those of a C adatom over a second-layer C, which may not be the measured centre, were 2.01 eV too high (62%). Against 46 measured levels of main-group defects in bulk crystals, placed in the middle of such stacks' channels, HSE06 gave a value for 43, and was 0.13 eV off on average (7% of the gap). That missed our marks, but beat predicting no change between like cases. Against 24 measured levels of transition metals placed likewise, HSE06 was 0.18 eV off on average (13% of the gap). That passed our check. Against 9 measured levels in insulators, which are less surely assigned, HSE06 gave a value for 7, and was 0.54 eV off on average (8% of the insulator's calculated gap), mostly too low. That missed our marks, but beat predicting no change between like cases. Against 36 measured valence offsets at insulators, HSE06 was 0.73 eV off on average (36% of their size), mostly too low. That missed our marks, but beat predicting no change between like cases. HSE06's isotropic hyperfine couplings were a median of 22% from 9 measured ones. That missed our marks, but beat predicting no change between like cases. This stack's HSE06 barrier for holes from In₀.₅Ga₀.₅As into amorphous Al₂O₃, as a mean over its interfaces, is 0.50 eV (19%) under one laboratory's measurement. This stack's HSE06 barrier for electrons from the valence edge of In₀.₅Ga₀.₅As into amorphous Al₂O₃, as a mean over its interfaces, is 0.08 eV (2%) under the median of 2 laboratories' measurements. A 4×4 k-mesh moved r²SCAN's formation energies of seven defects by up to 0.03 eV (about 1%) in a stack on Si that is 12 Å wide, and a Si vacancy's by 0.18 eV (about 5%) in one of 11 Å. The search for forms had one round unless the method says two, and it can miss a lower one, above all in a glass. After one round, a harder search put some charge over 0.1 eV lower in r²SCAN in 18 of 70 random defects, by 0.55 eV on average (19% of those formation energies) and up to 1.3. After two, a third round did so in 8 of 50 others, by 0.47 eV on average (23% of those formation energies) and up to 1.0. A state with fewer than two unpaired electrons had our DFT code's light search for lower electronic states, and its standard one lowered none of 180 such states. In 139 defects, VASP's r²SCAN levels on the same structures differed by 0.02 eV on average (0.8% of the first layer's HSE06 gap). In 73 cases drawn at random, a wider search from another seed found a passivated form over 0.1 eV lower in r²SCAN for 21, by up to 3.44 eV (74% of its binding energy). In 69 cases, VASP's r²SCAN binding energy on the same structures differed by 0.03 eV on average (0.5%).", "notes": ["In HSE06's charge +4 the passivant has left the vacancy's neighbours, and bonds only to O116 and O115. That charge's energies and levels are those of the open vacancy with the passivant beside it.", "In HSE06's charge +3 the passivant has left the vacancy's neighbours, and bonds only to O116 and O115. That charge's energies and levels are those of the open vacancy with the passivant beside it.", "The lone interstitial: In HSE06's charge +1 it brings the new bonds O132–H263, Al143–O184, Al218–O228 and Al218–O254.", "At a level outside the gap of In₀.₅Ga₀.₅As, one of the two charges would in time give its carrier to those bands. It stays at the defect here, since this thin cell's gap is wider or its own atoms hold it.", "The interstitial H that some binding energies count from isn't at the named place in every charge. In HSE06 its charge +1 lies 6.0 Å into the amorphous Al₂O₃."], "conventions": "Edges, levels and orbitals count from each functional's own valence edge of In₀.₅Ga₀.₅As, where that layer comes nearest to the bare defect, though a lone interstitial inside that layer counts from the edge at its own place. A built-in field makes that edge vary with depth, which moves any energy that changes the charge. A binding energy is what it takes to remove the passivant, and a reaction energy is negative where passivation gives energy off. An energy at an edge or at mid-gap has the Fermi level there in In₀.₅Ga₀.₅As, and each defect in its lowest held charge. Atoms keep their numbers in the clean stack, added ones follow those, and z runs across the layers. Each near atom is at its periodic image nearest the defect, so a bond may cross the cell's edge. An IAO charge is an atom's charge in our DFT code's intrinsic atomic orbitals.", "band_edges_eV": {"HSE06": {"In₀.₅Ga₀.₅As": {"valence": 0.0, "conduction": 0.52}, "amorphous Al₂O₃": {"valence": -2.36, "conduction": 3.08}}, "HISS": {"In₀.₅Ga₀.₅As": {"valence": 0.0, "conduction": 0.84}, "amorphous Al₂O₃": {"valence": -2.87, "conduction": 3.64}}, "TASK": {"In₀.₅Ga₀.₅As": {"valence": 0.0}, "amorphous Al₂O₃": {"valence": -1.89, "conduction": 4.22}}, "r²SCAN": {"In₀.₅Ga₀.₅As": {"valence": 0.0, "conduction": 0.19}, "amorphous Al₂O₃": {"valence": -1.74, "conduction": 2.63}}, "G₀W₀ from HSE06, in the bulk crystal, on HSE06's scale, with no like correction to the defect's levels": {"known_error": "G₀W₀'s edges aren't shown to be better than the hybrids'. It has no vertex terms or vibrations, its gap of Si is 1.41 eV, or 26% over the 1.12 measured at room temperature, and a start from r²SCAN made seven crystals' gaps 6 to 15% narrower.", "In₀.₅Ga₀.₅As": {"valence": -0.53, "conduction": 0.14}}}, "binding_energy_eV": {"against 2 free H atoms": {"with both in charge +2": {"HSE06": 5.54, "HISS": 5.71, "r²SCAN": 5.58}, "with both in charge +1": {"HSE06": 4.47, "HISS": 4.56}, "with both in charge 0": {"HSE06": 4.1, "HISS": 4.22, "r²SCAN": 4.24}, "at the valence edge": {"HSE06": 5.03, "HISS": 5.45, "r²SCAN": 4.6}, "at mid-gap": {"HSE06": 4.51, "HISS": 4.62, "r²SCAN": 4.41}, "at the conduction edge": {"HSE06": 4.1, "HISS": 4.22, "r²SCAN": 4.24}}, "against 2 separate atoms of interstitial H, as found at one place 4.4 Å into the amorphous Al₂O₃": {"at the valence edge, where HSE06 gives that the charge +1": {"HSE06": -2.39, "r²SCAN": -2.32}, "at mid-gap, where HSE06 gives that the charge +1": {"HSE06": -2.39, "r²SCAN": -2.32}, "at the conduction edge, where HSE06 gives that the charge +1": {"HSE06": -2.28, "r²SCAN": -2.29}}}, "reaction_energy_at_mid-gap_eV": {"exchanging atoms with H₂ molecules": {"HSE06": 0.02, "HISS": -0.09, "r²SCAN": 0.26}}, "effect on the gap of In₀.₅Ga₀.₅As": {"bare, it is neutral across the gap; with the passivant, it has a deep level in the gap": ["HSE06", "HISS", "TASK", "r²SCAN"]}, "lowest_held_charges_as_the_Fermi_level_rises_through_that_gap": {"bare": {"HSE06": ["0"], "HISS": ["0"], "TASK": ["0"], "r²SCAN": ["0"]}, "passivated": {"HSE06": ["+2", "0"], "HISS": ["+2", "0"], "TASK": ["+2", "0"], "r²SCAN": ["+2", "0"]}}, "charge_transition_levels_eV": {"bare": {"+2/+1, which are never the lowest together in HSE06": {"HSE06": -0.18, "HISS": 0.02, "TASK": -0.48}, "+2/0": {"HSE06": -0.26, "HISS": -0.13, "TASK": -0.5, "r²SCAN": -0.49}, "+1/0, which are never the lowest together in HSE06": {"HSE06": -0.33, "HISS": -0.27, "TASK": -0.53}, "0/−1, which are never the lowest together in HSE06": {"HSE06": 2.84, "HISS": 3.2, "TASK": 3.03, "r²SCAN": 2.59}, "0/−2": {"HSE06": 2.01, "HISS": 2.33, "TASK": 2.06, "r²SCAN": 1.76}, "−1/−2, which are never the lowest together in HSE06": {"HSE06": 1.18, "HISS": 1.46, "TASK": 1.09, "r²SCAN": 0.94}}, "passivated": {"+4/+3, which are never the lowest together in HSE06": {"TASK": 0.1, "r²SCAN": 0.02}, "+4/+2": {"HSE06": -0.91, "r²SCAN": -1.14}, "+3/+2, which are never the lowest together in HSE06": {"HSE06": -2.04, "HISS": -2.15, "TASK": -2.56, "r²SCAN": -2.31}, "+2/+1, which are never the lowest together in HSE06": {"HSE06": 0.89, "HISS": 1.16, "TASK": 0.6, "r²SCAN": 0.54}, "+2/0": {"HSE06": 0.46, "HISS": 0.62, "TASK": 0.21, "r²SCAN": 0.18}, "+1/0, which are never the lowest together in HSE06": {"HSE06": 0.03, "HISS": 0.07, "TASK": -0.18, "r²SCAN": -0.18}}}, "agreement_of_the_functionals": {"spread_of_the_binding_energy_at_mid-gap": "0.21 eV, or 5% of HSE06's binding energy", "all_give_the_reaction_with_the_elements_one_sign": false}, "bare_at_mid-gap_in_HSE06": [{"charge": "0", "net_spin_moment_mu_B": 0, "atoms": [{"atom": "Al177", "bonds_angstrom": {"O235": 1.756, "O149": 1.792, "O173": 1.823, "O116": 1.865}, "bond_angles_degrees": [104.0, 107.6, 108.5, 111.3, 112.4, 112.9], "iao_charge": 1.32, "iao_charge_in_the_clean_stack": 1.35}, {"atom": "Ga104", "bonds_angstrom": {"O116": 1.964, "As95": 2.439, "As96": 2.629, "In103": 2.658}, "bond_angles_degrees": [90.0, 92.0, 111.1, 118.0, 119.3, 127.9], "iao_charge": 0.27, "iao_charge_in_the_clean_stack": 0.61}, {"atom": "In103", "bonds_angstrom": {"O115": 2.137, "Ga104": 2.658, "As93": 2.69, "As92": 2.722}, "bond_angles_degrees": [100.7, 101.2, 107.2, 109.8, 114.8, 121.4], "iao_charge": 0.43, "iao_charge_in_the_clean_stack": 0.8}, {"atom": "In99", "bonds_angstrom": {"O105": 2.091, "O111": 2.201, "As89": 2.592, "As96": 2.745}, "bond_angles_degrees": [87.2, 95.4, 104.3, 110.6, 112.8, 142.1], "iao_charge": 0.84, "iao_charge_in_the_clean_stack": 0.95}, {"atom": "O184", "bonds_angstrom": {"Al202": 1.703, "Al207": 1.795, "Al143": 2.068}, "bond_angles_degrees": [87.8, 124.8, 133.3], "iao_charge": -0.91, "iao_charge_in_the_clean_stack": -0.9}, {"atom": "Al130", "bonds_angstrom": {"O139": 1.743, "O176": 1.768, "O229": 1.789, "O182": 1.877}, "bond_angles_degrees": [95.2, 100.2, 101.7, 108.5, 125.0, 129.0], "iao_charge": 1.39, "iao_charge_in_the_clean_stack": 1.35}, {"atom": "O167", "bonds_angstrom": {"Al241": 1.783, "Al138": 1.888, "In101": 2.315}, "bond_angles_degrees": [99.6, 111.8, 133.8], "iao_charge": -0.87, "iao_charge_in_the_clean_stack": -0.89}, {"atom": "O149", "bonds_angstrom": {"Al177": 1.792, "Al138": 1.839, "Al233": 1.967}, "bond_angles_degrees": [114.4, 116.5, 124.6], "iao_charge": -0.89, "iao_charge_in_the_clean_stack": -0.9}], "distances_across_the_defect_angstrom": {"Ga104–In103": 2.66, "Al177–Ga104": 3.23, "Al177–In103": 4.09}, "new_bonds_angstrom": {"In101–O167": 2.32, "In103–Ga104": 2.66, "Al143–O184": 2.07, "O149–Al177": 1.79, "O209–Al233": 2.03}, "broken_bonds_angstrom": {"In99–O184": 2.82, "Al130–O167": 2.78, "O149–Al241": 3.04, "O167–Al210": 2.34, "O176–Al252": 3.02}, "largest_move_of_a_host_atom_angstrom": {"within 5 Å": 1.08, "beyond": 0.94}, "included_correction_for_periodic_images_eV": -0.08}], "passivated_in_HSE06": [{"charge": "+4", "net_spin_moment_mu_B": 0, "atoms": [{"atom": "H263", "bonds_angstrom": {"O116": 0.972}, "iao_charge": 0.35}, {"atom": "H264", "bonds_angstrom": {"O115": 0.963}, "iao_charge": 0.41}, {"atom": "Al177", "bonds_angstrom": {"O149": 1.763, "O235": 1.771, "O173": 1.807, "O116": 1.874}, "bond_angles_degrees": [104.5, 105.9, 107.0, 110.2, 112.5, 116.4], "iao_charge": 1.36, "iao_charge_in_the_clean_stack": 1.35}, {"atom": "Ga104", "bonds_angstrom": {"As96": 2.33, "As95": 2.343}, "bond_angles_degrees": [174.8], "iao_charge": 0.37, "iao_charge_in_the_clean_stack": 0.61}, {"atom": "In103", "bonds_angstrom": {"O110": 2.173, "As93": 2.525, "As92": 2.533}, "bond_angles_degrees": [102.0, 122.2, 133.6], "iao_charge": 0.65, "iao_charge_in_the_clean_stack": 0.8}, {"atom": "As95", "bonds_angstrom": {"Ga104": 2.343, "Ga86": 2.53, "In87": 2.682}, "bond_angles_degrees": [85.0, 90.6, 106.4], "iao_charge": -0.21, "iao_charge_in_the_clean_stack": -0.19}, {"atom": "In101", "bonds_angstrom": {"O113": 2.221, "O108": 2.254, "O167": 2.282, "O235": 2.303, "As90": 2.709}, "iao_charge": 1.0, "iao_charge_in_the_clean_stack": 0.93}, {"atom": "In99", "bonds_angstrom": {"O105": 2.05, "O111": 2.096, "As89": 2.549, "As96": 2.925}, "bond_angles_degrees": [84.0, 95.0, 109.4, 116.2, 116.8, 133.4], "iao_charge": 0.93, "iao_charge_in_the_clean_stack": 0.95}], "distances_across_the_defect_angstrom": {"Al177–Ga104": 4.77, "Ga104–In103": 4.79, "Al177–In103": 5.96}, "new_bonds_angstrom": {"In101–O167": 2.28, "In103–O110": 2.17, "O115–H264": 0.96, "O116–H263": 0.97, "Al143–O184": 1.97, "O149–Al177": 1.76, "O209–Al233": 2.11}, "broken_bonds_angstrom": {"As95–In101": 3.29, "In99–O184": 2.94, "In103–O115": 2.89, "Ga104–O116": 3.44, "O110–Al210": 3.36, "Al130–O167": 2.69, "O149–Al241": 2.95, "O176–Al252": 3.13}, "largest_move_of_a_host_atom_angstrom": {"within 5 Å": 1.38, "beyond": 0.43}, "localised_orbitals": [{"eV": 0.93, "spin": "both", "filling": 0.0, "share_on_the_near_atoms": 0.36, "largest_shares": {"Ga104": 0.26, "Ga86": 0.05, "In83": 0.05, "In97": 0.04}}, {"eV": 1.29, "spin": "both", "filling": 0.0, "share_on_the_near_atoms": 0.36, "largest_shares": {"Ga104": 0.16, "In103": 0.06, "As95": 0.04, "As96": 0.03}}], "included_correction_for_periodic_images_eV": 0.78}, {"charge": "+3", "net_spin_moment_mu_B": 1, "atoms": [{"atom": "H263", "bonds_angstrom": {"O116": 0.975}, "iao_charge": 0.36}, {"atom": "H264", "bonds_angstrom": {"O115": 0.964}, "iao_charge": 0.41}, {"atom": "Al177", "bonds_angstrom": {"O235": 1.758, "O149": 1.767, "O173": 1.809, "O116": 1.873}, "bond_angles_degrees": [104.0, 106.7, 107.1, 111.1, 112.2, 115.5], "iao_charge": 1.36, "iao_charge_in_the_clean_stack": 1.35}, {"atom": "Ga104", "bonds_angstrom": {"As96": 2.411, "As95": 2.414}, "bond_angles_degrees": [158.1], "iao_charge": 0.18, "iao_charge_in_the_clean_stack": 0.61}, {"atom": "In103", "bonds_angstrom": {"O110": 2.173, "As93": 2.524, "As92": 2.53}, "bond_angles_degrees": [100.4, 122.8, 134.1], "iao_charge": 0.66, "iao_charge_in_the_clean_stack": 0.8}, {"atom": "In99", "bonds_angstrom": {"O105": 2.093, "O111": 2.145, "As89": 2.575, "As96": 2.767}, "bond_angles_degrees": [87.6, 101.4, 103.9, 109.9, 110.4, 141.2], "iao_charge_in_the_clean_stack": 0.95}, {"atom": "O184", "bonds_angstrom": {"Al202": 1.712, "Al207": 1.803, "Al143": 1.986}, "bond_angles_degrees": [88.4, 124.0, 133.7], "iao_charge": -0.91, "iao_charge_in_the_clean_stack": -0.9}, {"atom": "O115", "bonds_angstrom": {"H264": 0.964, "Al248": 1.888, "Al170": 1.89}, "bond_angles_degrees": [109.5, 110.2, 120.7], "iao_charge": -0.78, "iao_charge_in_the_clean_stack": -0.88}], "distances_across_the_defect_angstrom": {"Ga104–In103": 4.85, "Al177–Ga104": 5.1, "Al177–In103": 5.93}, "new_bonds_angstrom": {"In101–O167": 2.39, "In103–O110": 2.17, "O115–H264": 0.96, "O116–H263": 0.97, "Al143–O184": 1.99, "O149–Al177": 1.77, "O209–Al233": 2.08}, "broken_bonds_angstrom": {"In99–O184": 2.9, "In103–O115": 2.9, "Ga104–O116": 3.78, "O110–Al210": 3.37, "Al130–O167": 2.7, "O149–Al241": 2.97, "O176–Al252": 3.13}, "largest_move_of_a_host_atom_angstrom": {"within 5 Å": 1.47, "beyond": 0.42}, "hirshfeld_spins": {"Ga104": 0.18, "In99": 0.11, "As95": 0.1, "As96": 0.09}, "hyperfine_couplings_MHz": [{"atom": "Ga104", "isotope": "Ga-69", "isotropic": 2220.9, "principal_values": [2187.1, 2205.2, 2270.6]}, {"atom": "In99", "isotope": "In-115", "isotropic": 1512.3, "principal_values": [1480.0, 1482.0, 1574.9]}, {"atom": "In101", "isotope": "In-115", "isotropic": 894.0, "principal_values": [879.4, 882.4, 920.3]}, {"atom": "As96", "isotope": "As-75", "isotropic": 451.5, "principal_values": [417.3, 440.0, 497.4]}], "localised_orbitals": [{"eV": -0.02, "spin": "up", "filling": 1.0, "share_on_the_near_atoms": 0.34, "largest_shares": {"Ga104": 0.17, "As96": 0.09, "In99": 0.09, "As95": 0.08}}, {"eV": 0.55, "spin": "down", "filling": 0.0, "share_on_the_near_atoms": 0.36, "largest_shares": {"Ga104": 0.15, "In99": 0.09, "As95": 0.08, "As96": 0.08}}], "included_correction_for_periodic_images_eV": 0.42}, {"charge": "+2", "net_spin_moment_mu_B": 0, "atoms": [{"atom": "H263", "bonds_angstrom": {"O116": 0.968}, "iao_charge": 0.39}, {"atom": "H264", "bonds_angstrom": {"Ga104": 1.85, "In103": 1.873}, "bond_angles_degrees": [136.5], "iao_charge": -0.16}, {"atom": "Al177", "bonds_angstrom": {"O235": 1.743, "O149": 1.772, "O173": 1.796, "O209": 1.888}, "bond_angles_degrees": [84.2, 89.3, 106.2, 110.3, 123.9, 145.3], "iao_charge": 1.36, "iao_charge_in_the_clean_stack": 1.35}, {"atom": "Ga104", "bonds_angstrom": {"H264": 1.85, "O116": 2.005, "As96": 2.407, "As95": 2.417}, "bond_angles_degrees": [88.5, 98.2, 100.0, 108.5, 116.9, 141.4], "iao_charge": 0.43, "iao_charge_in_the_clean_stack": 0.61}, {"atom": "In103", "bonds_angstrom": {"H264": 1.873, "O115": 2.112, "As93": 2.614, "As92": 2.64}, "bond_angles_degrees": [100.9, 107.9, 109.8, 110.9, 112.2, 114.9], "iao_charge": 0.65, "iao_charge_in_the_clean_stack": 0.8}, {"atom": "As96", "bonds_angstrom": {"Ga104": 2.407, "Ga88": 2.491, "In83": 2.629}, "bond_angles_degrees": [92.9, 98.1, 99.7], "iao_charge": -0.21, "iao_charge_in_the_clean_stack": -0.18}, {"atom": "In99", "bonds_angstrom": {"O105": 2.069, "O111": 2.101, "O137": 2.268, "As89": 2.551}, "bond_angles_degrees": [81.2, 89.1, 101.8, 102.2, 116.7, 141.1], "iao_charge": 1.03, "iao_charge_in_the_clean_stack": 0.95}, {"atom": "O116", "bonds_angstrom": {"H263": 0.968, "Al246": 1.815, "Ga104": 2.005}, "bond_angles_degrees": [103.6, 113.5, 138.8], "iao_charge": -0.74}], "distances_across_the_defect_angstrom": {"Ga104–In103": 3.46, "Al177–Ga104": 4.21, "Al177–In103": 4.59}, "new_bonds_angstrom": {"In99–O137": 2.27, "In103–H264": 1.87, "Ga104–H264": 1.85, "O116–H263": 0.97, "O149–Al177": 1.77, "Al177–O209": 1.89}, "broken_bonds_angstrom": {"As96–In99": 3.47, "O116–Al177": 3.58, "O149–Al241": 2.86, "O176–Al252": 2.55, "Al207–O209": 2.94}, "largest_move_of_a_host_atom_angstrom": {"within 5 Å": 1.4, "beyond": 0.81}, "included_correction_for_periodic_images_eV": 0.13, "near_atoms_angstrom": {"Ga104": [0.45, -0.43, -1.17], "O116": [1.13, 1.0, 0.06], "H264": [-0.78, -1.45, -0.25], "H263": [0.69, 1.81, -0.26], "As95": [-1.07, 1.19, -2.12], "O209": [0.42, 0.24, 2.61], "Al246": [1.78, 1.16, 1.74], "Al177": [-1.45, 0.46, 2.47], "O235": [-2.78, 0.81, 1.39], "As96": [2.02, -2.14, -1.82], "O162": [3.02, -0.19, 1.71], "In103": [-1.94, -2.86, -0.66], "O173": [-1.51, -1.26, 2.99], "In101": [-2.43, 2.69, -0.25], "O108": [-0.59, 3.82, 0.27], "O109": [3.2, 2.29, 1.56], "O149": [-1.36, 1.83, 3.59], "Al207": [2.83, -1.38, 3.01], "Al241": [-0.28, 3.96, 2.01], "O115": [-2.5, -3.49, 1.28], "Al170": [-2.35, -2.82, 2.94], "In83": [3.31, -0.53, -3.45], "Ga88": [0.57, -3.34, -3.46], "As92": [-3.99, -1.88, -2.01], "O105": [4.88, -1.46, -0.22], "As93": [-0.86, -4.83, -2.0], "In99": [4.67, -3.51, -0.04], "O137": [-5.23, -3.56, 1.12], "O111": [4.16, -4.98, 1.37], "As89": [5.25, -4.9, -2.09]}}, {"charge": "+1", "net_spin_moment_mu_B": 1, "atoms": [{"atom": "H263", "bonds_angstrom": {"Ga104": 1.735, "Al177": 1.771}, "bond_angles_degrees": [168.1], "iao_charge": -0.21}, {"atom": "H264", "bonds_angstrom": {"O116": 0.969}, "iao_charge": 0.39}, {"atom": "Al177", "bonds_angstrom": {"O235": 1.696, "H263": 1.771, "O173": 1.773, "O149": 1.774}, "bond_angles_degrees": [91.2, 99.2, 108.8, 110.9, 118.2, 128.2], "iao_charge": 1.27, "iao_charge_in_the_clean_stack": 1.35}, {"atom": "Ga104", "bonds_angstrom": {"H263": 1.735, "O116": 2.009, "As95": 2.417, "As96": 2.552}, "bond_angles_degrees": [83.7, 91.3, 99.2, 106.5, 126.1, 132.5], "iao_charge": 0.36, "iao_charge_in_the_clean_stack": 0.61}, {"atom": "In103", "bonds_angstrom": {"O115": 2.151, "As93": 2.655, "As92": 2.695}, "bond_angles_degrees": [103.4, 105.0, 112.6], "iao_charge": 0.49, "iao_charge_in_the_clean_stack": 0.8}, {"atom": "In101", "bonds_angstrom": {"O113": 2.226, "O167": 2.305, "O108": 2.408, "As90": 2.726, "As95": 2.812}, "iao_charge": 0.91, "iao_charge_in_the_clean_stack": 0.93}, {"atom": "O235", "bonds_angstrom": {"Al177": 1.696, "Al180": 1.736}, "bond_angles_degrees": [146.2], "iao_charge": -0.93, "iao_charge_in_the_clean_stack": -0.89}, {"atom": "O116", "bonds_angstrom": {"H264": 0.969, "Al246": 1.804, "Ga104": 2.009}, "bond_angles_degrees": [104.7, 115.1, 123.7], "iao_charge": -0.74}], "distances_across_the_defect_angstrom": {"Ga104–In103": 3.16, "Al177–Ga104": 3.49, "Al177–In103": 4.19}, "new_bonds_angstrom": {"In101–O167": 2.3, "Ga104–H263": 1.74, "O116–H264": 0.97, "O149–Al177": 1.77, "Al177–H263": 1.77, "O209–Al233": 2.17}, "broken_bonds_angstrom": {"In101–O235": 2.85, "O116–Al177": 3.77, "Al130–O167": 2.76, "O149–Al241": 3.04, "O167–Al210": 2.4, "O176–Al252": 3.04}, "largest_move_of_a_host_atom_angstrom": {"within 5 Å": 1.35, "beyond": 0.79}, "hirshfeld_spins": {"In103": 0.32, "As93": 0.09, "Ga104": 0.09, "As92": 0.07}, "hyperfine_couplings_MHz": [{"atom": "In103", "isotope": "In-115", "isotropic": 3227.8, "principal_values": [3122.3, 3127.3, 3433.9]}, {"atom": "As92", "isotope": "As-75", "isotropic": 145.7, "principal_values": [120.9, 123.6, 192.7]}, {"atom": "Ga104", "isotope": "Ga-69", "isotropic": -119.6, "principal_values": [-137.0, -134.7, -86.9]}, {"atom": "As96", "isotope": "As-75", "isotropic": 89.0, "principal_values": [65.4, 68.5, 133.0]}], "localised_orbitals": [{"eV": -0.27, "spin": "up", "filling": 1.0, "largest_shares": {"In103": 0.21, "As93": 0.08, "As92": 0.06, "As96": 0.06}}, {"eV": 0.64, "spin": "down", "filling": 0.0, "share_on_the_near_atoms": 0.55, "largest_shares": {"In103": 0.26, "As93": 0.08, "Ga104": 0.08, "As92": 0.07}}], "included_correction_for_periodic_images_eV": -0.02}, {"charge": "0", "net_spin_moment_mu_B": 0, "atoms": [{"atom": "H263", "bonds_angstrom": {"O116": 0.974}, "iao_charge": 0.35}, {"atom": "H264", "bonds_angstrom": {"Ga104": 1.67, "Al246": 1.761}, "bond_angles_degrees": [145.4], "iao_charge": -0.19}, {"atom": "Al177", "bonds_angstrom": {"O235": 1.731, "O149": 1.768, "O173": 1.818, "O116": 1.841}, "bond_angles_degrees": [99.8, 102.6, 108.7, 112.5, 112.8, 119.9], "iao_charge": 1.34, "iao_charge_in_the_clean_stack": 1.35}, {"atom": "Ga104", "bonds_angstrom": {"H264": 1.67, "As96": 2.455, "As95": 2.499, "In103": 2.691}, "bond_angles_degrees": [93.8, 99.1, 99.3, 103.7, 132.9, 133.4], "iao_charge": 0.06, "iao_charge_in_the_clean_stack": 0.61}, {"atom": "In103", "bonds_angstrom": {"O115": 2.139, "Ga104": 2.691, "As93": 2.715, "As92": 2.767}, "bond_angles_degrees": [96.9, 102.8, 104.0, 105.5, 109.6, 132.4], "iao_charge": 0.46, "iao_charge_in_the_clean_stack": 0.8}, {"atom": "As95", "bonds_angstrom": {"Ga86": 2.467, "Ga104": 2.499, "In87": 2.632}, "bond_angles_degrees": [92.2, 107.2, 108.7], "iao_charge": -0.24, "iao_charge_in_the_clean_stack": -0.19}, {"atom": "In101", "bonds_angstrom": {"O113": 2.249, "O108": 2.311, "O167": 2.333, "O235": 2.469, "As90": 2.706}, "iao_charge": 0.96, "iao_charge_in_the_clean_stack": 0.93}, {"atom": "O116", "bonds_angstrom": {"H263": 0.974, "Al177": 1.841, "Al246": 1.943}, "bond_angles_degrees": [111.4, 116.7, 121.1], "iao_charge": -0.77}], "distances_across_the_defect_angstrom": {"Ga104–In103": 2.69, "Al177–Ga104": 4.06, "Al177–In103": 4.28}, "new_bonds_angstrom": {"In101–O167": 2.33, "In103–Ga104": 2.69, "Ga104–H264": 1.67, "O116–H263": 0.97, "O149–Al177": 1.77, "Al246–H264": 1.76}, "broken_bonds_angstrom": {"As95–In101": 3.1, "Ga104–O116": 3.08, "Al130–O167": 2.73, "O149–Al241": 3.0, "O176–Al252": 2.97, "Al246–O256": 2.78}, "largest_move_of_a_host_atom_angstrom": {"within 5 Å": 1.32, "beyond": 0.68}, "included_correction_for_periodic_images_eV": -0.04}], "hydrogen's_vibrations_in_r²SCAN": {"charge": "+2", "stretches_with_only_that_bond's_atoms_moving_per_cm": [{"bond": "O116–H263", "length_angstrom": 0.971, "with_H": {"harmonic": 3622, "anharmonic_fundamental": 3417}, "with_D": {"harmonic": 2637, "anharmonic_fundamental": 2528}}], "harmonic_modes_of_its_H_with_all_other_atoms_held_per_cm": [511, 584, 801, 1012, 1266, 3517], "their_zero_point_energy_eV": {"H": 0.477, "D": 0.337}}, "higher_forms_with_the_passivant": {"charge +4": {"r²SCAN": [{"eV_higher": 0.86, "net_spin_moment_mu_B": 0, "new_bonds_angstrom": {"In103–O110": 2.29, "O149–Al177": 1.75, "O173–H263": 0.97, "O235–H264": 0.97}, "broken_bonds_angstrom": {"In101–O235": 3.32, "O110–Al210": 3.39, "Al130–O167": 2.64, "O149–Al241": 3.12, "O176–Al252": 3.13, "Al188–O256": 2.37}}, {"eV_higher": 1.08, "net_spin_moment_mu_B": 0, "new_bonds_angstrom": {"In103–O110": 2.19, "O115–H263": 0.97, "O149–Al177": 1.76, "O173–H264": 0.97}, "broken_bonds_angstrom": {"In103–O115": 2.82, "O110–Al210": 3.39, "Al130–O167": 2.63, "O149–Al241": 3.07, "O176–Al252": 3.14, "Al188–O256": 2.31}}]}, "charge +2": {"HSE06": [{"eV_higher": 0.15, "net_spin_moment_mu_B": 0, "new_bonds_angstrom": {"In103–H263": 1.9, "Ga104–H263": 1.77, "O116–H264": 0.97, "O149–Al177": 1.71}, "broken_bonds_angstrom": {"In101–O235": 3.35, "O116–Al177": 3.95, "O149–Al241": 3.02, "O176–Al252": 2.77, "Al188–O256": 2.39}}], "r²SCAN": [{"eV_higher": 0.1, "net_spin_moment_mu_B": 0, "new_bonds_angstrom": {"In101–O167": 2.47, "In103–H263": 1.91, "Ga104–H263": 1.77, "O116–H264": 0.97, "O149–Al177": 1.71}, "broken_bonds_angstrom": {"In101–O235": 3.16, "O116–Al177": 3.91, "Al130–O167": 2.69, "O149–Al241": 3.09, "O165–Al213": 2.6, "O176–Al252": 2.96, "Al188–O256": 2.33}}, {"eV_higher": 0.59, "net_spin_moment_mu_B": 0, "new_bonds_angstrom": {"In101–O167": 2.3, "Ga104–H263": 1.69, "O116–H264": 0.98, "O149–Al177": 1.77}, "broken_bonds_angstrom": {"In101–O108": 2.51, "O116–Al177": 3.72, "Al130–O167": 2.76, "O149–Al241": 3.03, "O165–Al213": 2.64, "O167–Al210": 2.38, "O176–Al252": 3.0}}, {"eV_higher": 0.67, "net_spin_moment_mu_B": 0, "new_bonds_angstrom": {"In101–O167": 2.31, "Ga104–H264": 1.66, "O116–H263": 0.97, "O149–Al177": 1.79, "Al246–H264": 1.75}, "broken_bonds_angstrom": {"In101–O235": 3.3, "O116–Al246": 3.49, "Al130–O167": 2.76, "O149–Al241": 3.08, "O165–Al213": 2.69, "O167–Al210": 2.32, "O176–Al252": 2.99, "Al188–O256": 2.33}}, {"eV_higher": 0.71, "net_spin_moment_mu_B": 0, "new_bonds_angstrom": {"As96–H264": 1.55, "In101–O167": 2.27, "In103–H263": 1.97, "Ga104–H263": 1.64, "Al143–O184": 2.0, "O149–Al177": 1.77, "O209–Al233": 2.07}, "broken_bonds_angstrom": {"As96–Ga104": 3.63, "In99–O184": 2.91, "Al130–O167": 2.77, "O149–Al241": 3.01, "O176–Al252": 2.97}}, {"eV_higher": 0.97, "net_spin_moment_mu_B": 0, "new_bonds_angstrom": {"In99–H114": 2.03, "In101–O167": 2.21, "In103–Ga104": 2.7, "O115–H263": 0.98, "Al143–O184": 2.06, "O149–Al177": 1.79, "O167–Al177": 1.79, "O173–H264": 0.97, "O209–Al233": 2.1}, "broken_bonds_angstrom": {"In99–O184": 2.83, "In101–O108": 4.13, "In103–O115": 2.59, "Al130–O167": 3.55, "Al138–O167": 3.21, "O149–Al241": 3.18, "O165–Al213": 2.58, "O167–Al210": 3.18, "O173–Al177": 3.15, "O176–Al252": 3.28}}, {"eV_higher": 1.21, "net_spin_moment_mu_B": 0, "new_bonds_angstrom": {"In101–O167": 2.47, "In103–Ga104": 2.71, "Al143–O184": 2.07, "O149–Al177": 1.73, "O173–H263": 0.98, "O209–Al233": 2.09, "O235–H264": 0.97}, "broken_bonds_angstrom": {"In99–O184": 2.77, "In101–O235": 3.3, "Al130–O167": 2.82, "O149–Al241": 3.16, "O165–Al213": 2.58, "O167–Al210": 2.35, "O176–Al252": 3.05}}, {"eV_higher": 2.52, "net_spin_moment_mu_B": 0, "new_bonds_angstrom": {"In103–O110": 2.19, "O115–H264": 0.97, "O116–H263": 0.99, "Al143–O184": 2.01, "O149–Al177": 1.77, "O209–Al233": 2.07}, "broken_bonds_angstrom": {"In99–O184": 2.9, "In103–O115": 2.89, "Ga104–O116": 3.92, "O110–Al210": 3.35, "Al130–O167": 2.67, "O149–Al241": 3.0, "O176–Al252": 3.11}}]}, "charge +1": {"HSE06": [{"eV_higher": 0.13, "net_spin_moment_mu_B": 1, "new_bonds_angstrom": {"In101–O167": 2.28, "In103–Ga104": 2.85, "Ga104–H264": 1.59, "O116–H263": 0.98, "Al143–O184": 1.99, "O149–Al177": 1.77, "O209–Al233": 2.11}, "broken_bonds_angstrom": {"As95–In101": 3.2, "In99–O184": 2.97, "Ga104–O116": 3.1, "Al130–O167": 2.75, "O149–Al241": 2.99, "O167–Al210": 2.3, "O176–Al252": 2.98}}], "r²SCAN": [{"eV_higher": 0.13, "net_spin_moment_mu_B": 1, "new_bonds_angstrom": {"In101–O167": 2.29, "In103–Ga104": 2.82, "Ga104–H264": 1.57, "O116–H263": 0.98, "Al143–O184": 1.99, "O149–Al177": 1.77, "O209–Al233": 2.11}, "broken_bonds_angstrom": {"As95–In101": 3.2, "In99–O184": 2.96, "Ga104–O116": 3.1, "Al130–O167": 2.75, "O149–Al241": 3.0, "O167–Al210": 2.29, "O176–Al252": 2.97}}, {"eV_higher": 0.17, "net_spin_moment_mu_B": 1, "new_bonds_angstrom": {"In103–H263": 1.91, "Ga104–H263": 1.78, "O116–H264": 0.97, "Al143–O184": 2.1, "O149–Al177": 1.72}, "broken_bonds_angstrom": {"In99–O184": 2.73, "In101–O108": 2.62, "In101–O235": 3.08, "O116–Al177": 3.89, "O149–Al241": 3.09, "O167–Al210": 2.38, "O176–Al252": 2.72}}, {"eV_higher": 0.25, "net_spin_moment_mu_B": 1, "new_bonds_angstrom": {"As96–H264": 1.71, "In101–O167": 2.3, "In103–H263": 1.86, "Ga104–H263": 1.74, "Ga104–H264": 1.77, "Al143–O184": 2.0, "O149–Al177": 1.78, "O209–Al233": 2.06}, "broken_bonds_angstrom": {"As96–Ga104": 3.42, "In99–O184": 2.95, "Al130–O167": 2.77, "O149–Al241": 3.02, "O176–Al252": 2.97}}, {"eV_higher": 0.32, "net_spin_moment_mu_B": 1, "new_bonds_angstrom": {"In101–O167": 2.36, "Ga104–H264": 1.68, "O116–H263": 0.97, "O149–Al177": 1.77, "Al246–H264": 1.74}, "broken_bonds_angstrom": {"In101–O235": 3.42, "O116–Al246": 3.2, "Al130–O167": 2.74, "O149–Al241": 3.08, "O165–Al213": 2.67, "O167–Al210": 2.34, "O176–Al252": 3.0}}, {"eV_higher": 1.39, "net_spin_moment_mu_B": 1, "new_bonds_angstrom": {"In103–H263": 1.87, "Ga104–O162": 1.99, "Ga104–H264": 1.57, "Al143–O184": 2.02, "Al177–H263": 1.75}, "broken_bonds_angstrom": {"As95–Ga104": 3.5, "In99–O184": 2.92}}]}, "charge 0": {"r²SCAN": [{"eV_higher": 0.05, "net_spin_moment_mu_B": 0, "new_bonds_angstrom": {"In101–O167": 2.39, "In103–Ga104": 2.71, "Ga104–H263": 1.9, "O116–H264": 0.97, "O149–Al177": 1.79, "Al177–H263": 1.64}, "broken_bonds_angstrom": {"In101–O235": 3.27, "O116–Al177": 3.85, "Al130–O167": 2.74, "O149–Al241": 3.06, "O165–Al213": 2.65, "O167–Al210": 2.32, "O176–Al252": 3.0}}, {"eV_higher": 0.08, "net_spin_moment_mu_B": 0, "new_bonds_angstrom": {"In101–O167": 2.29, "In103–H263": 1.75, "Ga104–H264": 1.64, "Al143–O184": 2.09, "O149–Al177": 1.8, "O209–Al233": 2.03}, "broken_bonds_angstrom": {"In99–O184": 2.77, "In101–O108": 2.51, "Al130–O167": 2.77, "O149–Al241": 3.05, "O165–Al213": 2.55, "O167–Al210": 2.38, "O176–Al252": 2.99}}, {"eV_higher": 0.49, "net_spin_moment_mu_B": 0, "new_bonds_angstrom": {"In101–O167": 2.3, "In103–H263": 1.94, "In103–H264": 1.73, "Ga104–H263": 1.68, "Al143–O184": 2.1, "O149–Al177": 1.8, "O209–Al233": 2.04}, "broken_bonds_angstrom": {"As92–In103": 3.95, "In99–O184": 2.77, "Al130–O167": 2.76, "O149–Al241": 3.04, "O165–Al213": 2.57, "O167–Al210": 2.38, "O176–Al252": 3.0}}, {"eV_higher": 0.66, "net_spin_moment_mu_B": 0, "new_bonds_angstrom": {"In103–H263": 1.86, "Ga104–H264": 1.59, "Al177–H263": 1.77}}, {"eV_higher": 0.81, "net_spin_moment_mu_B": 0, "new_bonds_angstrom": {"In103–H263": 1.92, "Ga104–H263": 1.79, "O116–H264": 0.97, "Al143–O184": 2.04, "O149–Al177": 1.75}, "broken_bonds_angstrom": {"In99–O184": 2.85, "In101–O108": 2.82, "In101–O235": 2.97, "O116–Al177": 3.84, "O149–Al241": 3.11, "O167–Al210": 2.42, "O176–Al252": 2.66}}, {"net_spin_moment_mu_B": 0, "new_bonds_angstrom": {"In103–Ga104": 2.58, "Ga104–H264": 1.64, "O116–H263": 0.99, "Al177–O209": 2.04, "Al177–H264": 1.73}, "broken_bonds_angstrom": {"Ga104–O116": 3.03}}, {"eV_higher": 1.31, "net_spin_moment_mu_B": 0, "new_bonds_angstrom": {"In103–H263": 1.9, "In103–H264": 1.95, "Ga104–H263": 1.66, "Al177–H264": 1.64}}, {"eV_higher": 2.81, "net_spin_moment_mu_B": 0, "new_bonds_angstrom": {"In103–Al177": 2.77, "O115–H264": 0.97, "O235–H263": 0.97}, "broken_bonds_angstrom": {"In101–O235": 3.32, "In103–O115": 2.64}}, {"eV_higher": 3.22, "net_spin_moment_mu_B": 0, "new_bonds_angstrom": {"In103–Al177": 2.75, "O116–H263": 0.98, "O173–H264": 0.98}, "broken_bonds_angstrom": {"In101–O235": 3.02, "Ga104–O116": 2.56}}, {"eV_higher": 3.49, "net_spin_moment_mu_B": 0, "new_bonds_angstrom": {"In103–Al177": 2.72, "O173–H263": 0.98, "O235–H264": 0.98}, "broken_bonds_angstrom": {"In101–O235": 3.32}}]}}, "run_times": ["r²SCAN relaxation in our DFT code, 103 runs (261 to 263 atoms): 175 to 4,405 s each on 16 vCPUs (AMD EPYC, AMD EPYC 9755, Intel Xeon, Intel Xeon 6975P-C, Intel Xeon Platinum 8259CL).", "search of the defect's forms with the learned potential PET-MAD, 6 runs (261 to 263 atoms): 321 to 593 s each on 16 vCPUs (AMD EPYC, Intel Xeon).", "r²SCAN single point with a search for lower states in our DFT code, 16 runs (261 to 263 atoms): 114 to 734 s each on 32 vCPUs (AMD EPYC, AMD EPYC 9755, Intel Xeon).", "r²SCAN rough single points on the proposed forms in our DFT code, 16 runs (261 to 263 atoms): 157 to 393 s each on 16 vCPUs (AMD EPYC, AMD EPYC 9755, Intel Xeon, Intel Xeon 6975P-C).", "relaxations with a learned potential, and not DFT, 21 runs (261 to 263 atoms): 5 to 22 s each on one shared H100.", "HSE06 relaxation in our DFT code, 20 runs (261 to 263 atoms): 273 to 1,821 s each on 32 vCPUs (AMD EPYC, AMD EPYC 9755, Intel Xeon).", "HSE06 single point with a search for lower states in our DFT code (262 atoms): 55 s on one H200.", "HSE06 single point with a search for lower states in our DFT code, 13 runs (261 to 263 atoms): 54 to 107 s each on one H100.", "HISS single point with a search for lower states in our DFT code, 11 runs (261 to 263 atoms): 68 to 122 s each on one H100.", "TASK single point with a search for lower states in our DFT code, 6 runs (261 to 262 atoms): 143 to 269 s each on 32 vCPUs (AMD EPYC, Intel Xeon).", "TASK single point with a search for lower states in our DFT code, 5 runs (263 atoms): 16 to 21 s each on one H100.", "r²SCAN relaxation in our DFT code (262 atoms): 15 s on one H100.", "r²SCAN displacements of hydrogen in our DFT code (263 atoms): 1,406 s on 16 vCPUs (Intel Xeon)."]}